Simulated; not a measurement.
{"title": "AsH₃(g) → AsH₂* + H*, at the two atoms of one dimer (bare As and bare As) on GaAs(001)-c(4×4)β", "sort": "dissociative adsorption", "process": "epitaxy on GaAs from the vapour, or its doping, pretreatment or contamination", "equation": "AsH₃(g) → AsH₂* + H*", "surface": "GaAs(001)-c(4×4)β: blocks of three As dimers on a whole layer of As. It is clean. The site is the two atoms of one dimer (As and As), which are bare. That dimer is the middle one of its block. In the equation, * marks a group on the surface.", "molecules": ["arsine"], "series": [{"series": "dissociative adsorption, as the reaction changes (crystal: GaAs; face: (001)-c(4×4)β; cover of the other sites: none; at the two atoms of one dimer (bare As and bare As))", "what_changes": "the reaction", "here": "AsH₃(g) → AsH₂* + H*"}, {"series": "dissociative adsorption, as the crystal changes (reaction: AsH₃(g) → AsH₂* + H*; face: (001)-c(4×4)β; cover of the other sites: none; at the two atoms of one dimer (bare As and bare As))", "what_changes": "the crystal", "here": "GaAs"}, {"series": "dissociative adsorption, as the face changes (reaction: AsH₃(g) → AsH₂* + H*; crystal: GaAs; cover of the other sites: none)", "what_changes": "the face", "here": "(001)-c(4×4)β, at the two atoms of one dimer (bare As and bare As)"}], "method": {"slab": "The slab has 8 atomic layers, and was built at the bulk's r²SCAN+rVV10 lattice constants. Its lowest two layers are held, as is the underside's ending of H on three dangling bonds in four. The top's reconstruction and cover were chosen, and weren't tested against others. For this record DFT relaxed all but the 28 held atoms of the slab's 74 (Ga₂₄As₃₈H₁₂), in a periodic cell of 11.30 by 11.30 Å at 90° (1.28 nm²) that is 27.5 Å high.", "dft": "Plane-wave PAW DFT in our DFT code, with a cutoff of 510 eV (around which the plane waves fade out), a 2×2 mesh of k-points shifted from Γ by 0.5 and 0.5 of a step, Gaussian smearing of 0.02 eV and a dipole correction. Each gas is one molecule in a box, at the same cutoff. Structures were converged on r²SCAN+rVV10's own forces, to 0.03 eV/Å unless a doubt says otherwise, by our optimiser, in which a learned potential only chooses the next point. Each energy is then a single point with a search for lower electronic states, magnetic ones included. The values in HSE06-D3(BJ), rev-vdW-DF2 and RPBE are such single points on r²SCAN+rVV10's structures, and not those methods' own minima or saddles. RPBE has no dispersion term, so can put a state that dispersion binds, as it does a large adsorbed molecule, far too high.", "search": "Paths were searched with the potential PET-MAD (PET-MAD-S 1.6, learned from r²SCAN without spin), with D3(BJ) added. From 2 choices of reacting atoms it relaxed 112 poses with the bonds half made, tried to climb from 16 of them to saddles, and drove the bonds from 10 other starts, and found 13 paths, repeats included. 4 of the lowest paths were then tried in DFT. The record gives one that runs downhill from the gas if there is one, and otherwise the lowest, preferring those without side reactions. Each saddle has a negative curvature in DFT, and was followed down on both sides. A lower path, or another reaction altogether, may exist. Any barrier between the gas and the path's start wasn't searched for in DFT.", "zero_point_terms": "They are harmonic, from the vibrations of 10 atoms at and around the reacting bonds, with all the others held. Each is for r²SCAN+rVV10's own states, and needn't suit a method whose value is between others.", "warnings": "The optimiser's points go through the program's interface for dynamics, which can warn of a trajectory's energy whenever the search jumps to an unrelated structure. A real change of electronic state at a given structure shows against its single point, and is then listed as a doubt."}, "known_errors": ["This sort of step missed our check against measurements. Against 3 measured activation energies of hydrides' and HCl's sticking on Si(001) and Ge(001), with zero-point terms added and the lowest of our mechanisms for each, r²SCAN+rVV10 was off by 0.33 eV on average (98% of their mean size), and too low in each. On the same structures the error was 0.26 eV (77%) in HSE06-D3(BJ), 0.21 eV (62%) in rev-vdW-DF2, 0.19 eV (57%) in RPBE. An apparent activation energy of sticking is only a rough measure of the saddle's energy from the gas.", "In 94 random steps of this kind, a second search with two to four times the tries found a path more than 0.1 eV lower, or one with no barrier, in 6, where barriers averaged 1.0 eV. Six slower ones hadn't ended, and neither search can find a mechanism that wasn't among its routes.", "On our structures, mostly of non-metals, VASP's single points repeated 133 of r²SCAN+rVV10's barriers to 0.008 eV on average (1% of their mean size), and 159 reaction energies to 0.012 eV (1%). A finer k-mesh moved such values by under 0.01 eV on average (under 1%), and by 0.17 eV at most.", "Energies are electronic ones, extrapolated to no smearing, with no zero-point, thermal or entropy terms and no spin–orbit coupling. They hold for this slab and coverage, and the slab's size wasn't varied for this case."], "doubts": ["Some of these results are doubtful; see the notes after them."], "reacting_bonds": {"site_and_mechanism": "AsH₂ goes to a surface As atom and H to the other", "bonds_to_form": ["As75–As6", "H76–As4"], "bonds_to_break": ["As75–H76"], "bonds_free_to_break_or_stay": ["As4–As6"]}, "outcome": "One saddle was found on the path.", "values": [{"quantity": "barrier", "definition": "The energy of the saddle less that of the adsorbed complex. The path itself starts 0.13 eV above the latter, and no barrier between those two was calculated.", "eV": {"r²SCAN+rVV10": 1.67, "HSE06-D3(BJ)": 1.76, "rev-vdW-DF2": 1.54, "RPBE": 1.58}, "agreement": "The slab's 3 methods with dispersion span 0.22 eV, or 13% of r²SCAN+rVV10's value.", "zero_point_term_to_add_eV": {"r²SCAN+rVV10": -0.06}}, {"quantity": "saddle's energy from the gas", "definition": "The energy of the saddle less that of the reactants apart. It's negative where the saddle lies below the gas's level.", "eV": {"r²SCAN+rVV10": 1.4, "HSE06-D3(BJ)": 1.33, "rev-vdW-DF2": 1.3, "RPBE": 1.73}, "agreement": "The slab's 3 methods with dispersion agree on the sign, and span 0.10 eV, or 7% of r²SCAN+rVV10's value. RPBE, without dispersion, has the same sign as r²SCAN+rVV10.", "zero_point_term_to_add_eV": {"r²SCAN+rVV10": -0.03}}, {"quantity": "reverse barrier", "definition": "The energy of the saddle less that of the path's end.", "eV": {"r²SCAN+rVV10": 0.49, "HSE06-D3(BJ)": 0.55, "rev-vdW-DF2": 0.41, "RPBE": 0.41}, "agreement": "The slab's 3 methods with dispersion span 0.14 eV, or 29% of r²SCAN+rVV10's value.", "zero_point_term_to_add_eV": {"r²SCAN+rVV10": -0.06}}, {"quantity": "largest rise", "definition": "Each method's own largest rise from one state to a later one, between the reactants and the products, among the states that it calculated. In r²SCAN+rVV10 it's from the adsorbed complex to the saddle.", "eV": {"r²SCAN+rVV10": 1.67, "HSE06-D3(BJ)": 1.76, "rev-vdW-DF2": 1.54, "RPBE": 1.73}, "agreement": "The slab's 3 methods with dispersion span 0.22 eV, or 13% of r²SCAN+rVV10's value.", "zero_point_term_to_add_eV": {"r²SCAN+rVV10": -0.06}}, {"quantity": "adsorption energy", "definition": "The energy of the adsorbed complex less that of the reactants apart. It's negative where the gas binds, before it reacts. Only places near the reacting sites were searched.", "eV": {"r²SCAN+rVV10": -0.27, "HSE06-D3(BJ)": -0.43, "rev-vdW-DF2": -0.24, "RPBE": 0.14}, "agreement": "The slab's 3 methods with dispersion agree on the sign, and span 0.19 eV, or 70% of r²SCAN+rVV10's value. RPBE, without dispersion, has the opposite sign to r²SCAN+rVV10.", "zero_point_term_to_add_eV": {"r²SCAN+rVV10": 0.03}}, {"quantity": "reaction energy", "definition": "The energy of the path's end less that of the reactants apart. It's negative where the step releases energy. The product is the minimum in which this path ends, and may not be the lowest.", "eV": {"r²SCAN+rVV10": 0.91, "HSE06-D3(BJ)": 0.78, "rev-vdW-DF2": 0.89, "RPBE": 1.32}, "agreement": "The slab's 3 methods with dispersion agree on the sign, and span 0.13 eV, or 14% of r²SCAN+rVV10's value. RPBE, without dispersion, has the same sign as r²SCAN+rVV10.", "zero_point_term_to_add_eV": {"r²SCAN+rVV10": 0.03}}, {"quantity": "reaction energy to the lowest product found", "definition": "The same equation's energy, to the lowest product of a separate search over sites and conformers, which was built by rule and relaxed by DFT. No path to that product was calculated. This case's series take this value. Its route or site, before it relaxed: AsH₂ goes to a surface As atom and H to the other. In it As4 is bonded to H76, As10 and As11; As6 is bonded to As75, As12 and As14; As75 is bonded to H78, H77 and As6; H76 is bonded to As4.", "eV": {"r²SCAN+rVV10": -0.47, "HSE06-D3(BJ)": -0.68, "rev-vdW-DF2": -0.35, "RPBE": 0.17}, "agreement": "The slab's 3 methods with dispersion agree on the sign, and span 0.33 eV, or 70% of r²SCAN+rVV10's value. RPBE, without dispersion, has the opposite sign to r²SCAN+rVV10."}], "rate_constants": {"about": "log₁₀ of rates in s⁻¹ over one saddle at one site, by harmonic transition-state theory. Each takes its method's energies, and r²SCAN+rVV10's quantum vibrations of the atoms that the zero-point terms cover, with those under 50 cm⁻¹ raised to that. The spread is that of the methods with dispersion. It isn't the whole error, since tunnelling, other paths, anharmonic motion and the other atoms' entropy are left out. None is given where a barrier is too low for the theory, or from a molecule that the method binds by under 3kT. They haven't been checked against measurements, and aren't rates of growth or etching.", "tables": [{"of": "From the gas over the saddle. It's for a free site and an ideal gas at 1 Torr, and holds while adsorbed molecules mostly desorb again. None is given where they would mostly fill the site.", "rates": [{"celsius": 400, "log10_per_second": {"r²SCAN+rVV10": -7.5, "HSE06-D3(BJ)": -7.0, "rev-vdW-DF2": -6.8, "RPBE": -10.0}, "spread_in_decades": 0.7}, {"celsius": 550, "log10_per_second": {"r²SCAN+rVV10": -5.5, "HSE06-D3(BJ)": -5.1, "rev-vdW-DF2": -4.9, "RPBE": -7.5}, "spread_in_decades": 0.6}, {"celsius": 700, "log10_per_second": {"r²SCAN+rVV10": -4.1, "HSE06-D3(BJ)": -3.7, "rev-vdW-DF2": -3.6, "RPBE": -5.8}, "spread_in_decades": 0.5}]}, {"of": "From the adsorbed complex over the saddle. The molecule can desorb instead, so this doesn't rank gases by how readily they react.", "rates": [{"celsius": 400, "log10_per_second": {"r²SCAN+rVV10": 0.2, "HSE06-D3(BJ)": -0.4, "rev-vdW-DF2": 1.2, "RPBE": null}, "spread_in_decades": 1.6}, {"celsius": 550, "log10_per_second": {"r²SCAN+rVV10": 2.4, "HSE06-D3(BJ)": 1.9, "rev-vdW-DF2": 3.2, "RPBE": null}, "spread_in_decades": 1.3}, {"celsius": 700, "log10_per_second": {"r²SCAN+rVV10": null, "HSE06-D3(BJ)": 3.5, "rev-vdW-DF2": null, "RPBE": null}}]}, {"of": "Backwards from the path's end over the saddle.", "rates": [{"celsius": 400, "log10_per_second": {"r²SCAN+rVV10": 9.9, "HSE06-D3(BJ)": 9.4, "rev-vdW-DF2": 10.5, "RPBE": 10.5}, "spread_in_decades": 1.1}, {"celsius": 550, "log10_per_second": {"r²SCAN+rVV10": 10.5, "HSE06-D3(BJ)": 10.2, "rev-vdW-DF2": 11.0, "RPBE": 11.0}, "spread_in_decades": 0.8}, {"celsius": 700, "log10_per_second": {"r²SCAN+rVV10": 10.9, "HSE06-D3(BJ)": 10.7, "rev-vdW-DF2": 11.4, "RPBE": 11.4}, "spread_in_decades": 0.7}]}]}, "states": {"about": "All of these are r²SCAN+rVV10's, unless a key names another method. An atom's number is its place in the cell, and a bonded neighbour is any atom within about 1.3 times the sum of the covalent radii, which at a saddle can be a mere contact. Energies count from the surface before the step, with any arriving gas far away. An imaginary wavenumber is from DFT's curvature along a direction that the optimiser's model gave, so its size is a lower limit. Stiff vibrations are the harmonic ones above 1300 cm⁻¹, of the atoms around the reacting bonds alone. Bader's charges are left out where their basins were doubtful, and on a slab with covalent bonds between like atoms, where their signs can mislead. Löwdin's are on another scale, and are too positive by the electrons that their orbitals miss, as their mean shows. A slab's gap and edges are those of the whole thin slab at its k-points, surface states and underside included, so they aren't the material's own. Those points omit Γ, so they can overstate even the slab's gap, and serve only to compare states. Where a molecule has no bound empty level, its LUMO is a state of its box. The dipole is the whole cell's, and is positive where its positive end is on top.", "in_order": [{"state": "the surface before the step", "is": "a minimum", "lengths_Å": {"As4–As6": 2.57}, "bonded_neighbours_Å": {"As4": "As10 2.50, As11 2.50, As6 2.57", "As6": "As12 2.50, As14 2.50, As4 2.57"}, "loewdin_charges_e": {"As4": 0.08, "As6": 0.08, "mean of all atoms": 0.03}, "gap_eV": {"r²SCAN+rVV10": 1.23, "HSE06-D3(BJ)": 1.66}, "band_edges_from_the_vacuum_eV": {"r²SCAN+rVV10": {"highest_filled": -5.29, "lowest_empty": -4.06}, "HSE06-D3(BJ)": {"highest_filled": -5.51, "lowest_empty": -3.84}}, "dipole_e_Å": -0.42}, {"state": "the arriving gas", "is": "a molecule of AsH₃", "lengths_Å": {"As75–H76": 1.52}, "stiff_vibrations_per_cm": [2189, 2204, 2204], "bonded_neighbours_Å": {"As75": "H78 1.52, H77 1.52, H76 1.52", "H76": "As75 1.52"}, "loewdin_charges_e": {"As75": 0.09, "H76": 0.03, "mean of all atoms": 0.04}, "homo_lumo_gap_eV": {"r²SCAN+rVV10": 6.79, "HSE06-D3(BJ)": 6.85}}, {"state": "the adsorbed complex", "is": "a minimum off the path, the lowest that was found with the gas whole, which may lie at another site", "energy_eV": -0.27, "lengths_Å": {"As75–H76": 1.52, "As75–As9": 3.59, "As75–As4": 3.64}, "stiff_vibrations_per_cm": [2166, 2185, 2192], "bonded_neighbours_Å": {"As4": "As11 2.50, As10 2.50, As6 2.57", "As9": "Ga17 2.45, Ga19 2.45, As3 2.48", "As75": "H78 1.52, H76 1.52, H77 1.52", "H76": "As75 1.52"}, "loewdin_charges_e": {"As4": 0.08, "As9": -0.09, "As75": 0.07, "H76": 0.03, "mean of all atoms": 0.03}, "gap_eV": {"r²SCAN+rVV10": 1.22, "HSE06-D3(BJ)": 1.66}, "dipole_e_Å": -0.38}, {"state": "the path's start", "is": "a minimum", "energy_eV": -0.14, "lengths_Å": {"As75–As6": 4.28, "H76–As4": 2.87, "As75–H76": 1.52, "As4–As6": 2.57}}, {"state": "the saddle", "is": "a saddle", "energy_eV": 1.4, "lengths_Å": {"As75–As6": 2.96, "H76–As4": 1.55, "As75–H76": 2.37, "As4–As6": 2.52}, "angles_deg": {"H76–As75–As6": 67, "As4–As6–As75": 76, "As75–H76–As4": 118, "As6–As4–H76": 91}, "imaginary_wavenumber_per_cm": 523, "stiff_vibrations_per_cm": [1918, 2124, 2144], "bonded_neighbours_Å": {"As4": "H76 1.55, As10 2.49, As6 2.52, As11 2.59", "As6": "As12 2.50, As4 2.52, As14 2.66, As75 2.96", "As75": "H77 1.52, H78 1.53, As6 2.96", "H76": "As4 1.55"}, "loewdin_charges_e": {"As4": 0.27, "As6": 0.14, "As75": -0.1, "H76": 0.07, "mean of all atoms": 0.03}, "gap_eV": {"r²SCAN+rVV10": 0.95, "HSE06-D3(BJ)": 1.26}, "dipole_e_Å": -0.43}, {"state": "the path's end", "is": "a minimum", "energy_eV": 0.91, "lengths_Å": {"As75–As6": 2.54, "H76–As4": 1.51, "As75–H76": 3.46, "As4–As6": 2.51}, "stiff_vibrations_per_cm": [2122, 2153, 2181], "bonded_neighbours_Å": {"As4": "H76 1.51, As10 2.48, As6 2.51, As11 2.53", "As6": "As4 2.51, As12 2.52, As75 2.54", "As75": "H78 1.52, H77 1.53, As6 2.54", "H76": "As4 1.51"}, "loewdin_charges_e": {"As4": 0.3, "As6": 0.15, "As75": 0.05, "H76": 0.06, "mean of all atoms": 0.03}, "gap_eV": {"r²SCAN+rVV10": 0.75, "HSE06-D3(BJ)": 1.16}, "dipole_e_Å": -0.19, "other_bonds_since_the_reactants": "As6–As14 parted"}]}, "structures": {"about": "Positions in Å of the reacting groups and the atoms that hold them, with the vacuum along +z. The slab is periodic in its plane, so two bonded atoms may be printed a cell apart. The minima and saddles are r²SCAN+rVV10's.", "the path's start": "As4 6.19 6.21 16.72; As6 8.01 8.03 16.74; As10 7.18 4.41 15.29; As11 4.41 7.18 15.27; As12 9.81 7.06 15.29; As14 7.06 9.81 15.27; As75 8.75 5.64 20.21; H76 7.86 5.66 18.98; H77 7.83 6.59 20.94; H78 8.01 4.43 20.75", "the saddle": "As4 6.33 6.27 16.55; As6 8.17 7.95 16.93; As10 7.27 4.31 15.33; As11 4.29 7.23 15.27; As12 9.87 7.01 15.37; As14 7.09 9.78 15.33; As75 8.45 6.07 19.20; H76 6.39 5.85 18.04; H77 7.36 6.93 19.82; H78 7.66 4.79 19.46", "the path's end": "As4 6.27 6.11 16.45; As6 8.15 7.57 17.26; As10 7.26 4.18 15.26; As11 4.37 7.26 15.24; As12 9.85 6.91 15.53; As14 7.15 9.86 15.43; As75 8.75 6.14 19.27; H76 5.69 5.60 17.76; H77 7.43 6.67 19.84; H78 8.09 4.83 18.86"}, "notes_on_the_results": {"doubts": ["By the path's end, As6–As14 parted too. The equation doesn't show that, and the energies include it."]}, "run_times": ["relaxations with the learned potential PET-MAD and D3(BJ) (74 atoms): 26 s on 8 vCPUs (AMD EPYC).", "search for the step's paths with the learned potential PET-MAD and D3(BJ) (78 atoms): 693 s on 16 vCPUs (Intel Xeon).", "r²SCAN+rVV10 relaxation in our DFT code, with the learned potential PET-MAD choosing the steps, 11 runs (74 to 78 atoms): 61 to 432 s each on 16 vCPUs (AMD EPYC, AMD EPYC 9755, AMD EPYC 9R45).", "r²SCAN+rVV10 single point in our DFT code, with a search for lower electronic states, 14 runs (74 to 78 atoms): 113 to 698 s each on 16 vCPUs (AMD EPYC, AMD EPYC 9755, Intel Xeon).", "r²SCAN+rVV10 relaxation of a molecule in our DFT code, with the learned potential PET-MAD choosing the steps (4 atoms): 14 s on 8 vCPUs (AMD EPYC).", "r²SCAN+rVV10 single point of a molecule in our DFT code, with a search for lower electronic states (4 atoms): 15 s on 8 vCPUs (AMD EPYC).", "r²SCAN+rVV10 search for saddles and their ends in our DFT code, with the learned potential PET-MAD choosing the steps (78 atoms): 2,695 s on 16 vCPUs (AMD EPYC 9755).", "search for the lowest product with the learned potential PET-MAD and D3(BJ) (78 atoms): 174 s on 16 vCPUs (AMD EPYC).", "rev-vdW-DF2 single point in our DFT code, with a search for lower electronic states, 2 runs (74 to 78 atoms): 68 to 330 s each on 16 vCPUs (AMD EPYC, AMD EPYC 9755).", "RPBE single point in our DFT code, with a search for lower electronic states, 2 runs (74 to 78 atoms): 74 to 81 s each on 16 vCPUs (AMD EPYC).", "HSE06-D3(BJ) single point in our DFT code, with a search for lower electronic states (78 atoms): 25 s on one H100.", "ωB97M-V single point in our DFT code, with a search for lower electronic states (78 atoms): 59 s on one H100.", "rev-vdW-DF2 single point of a molecule in our DFT code, with a search for lower electronic states (4 atoms): 11 s on 8 vCPUs (AMD EPYC).", "RPBE single point of a molecule in our DFT code, with a search for lower electronic states (4 atoms): 7 s on 8 vCPUs (AMD EPYC).", "HSE06-D3(BJ) single point of a molecule in our DFT code, with a search for lower electronic states (4 atoms): 12 s on 8 vCPUs (AMD EPYC).", "HSE06-D3(BJ) single point in our DFT code, with a search for lower electronic states (74 atoms): 681 s on 16 vCPUs (AMD EPYC).", "rev-vdW-DF2 single points on 3 structures in our DFT code, with a search for lower electronic states (78 atoms): 701 s on 16 vCPUs (Intel Xeon).", "RPBE single points on 3 structures in our DFT code, with a search for lower electronic states (78 atoms): 358 s on 16 vCPUs (AMD EPYC).", "HSE06-D3(BJ) single points on 3 structures in our DFT code, with a search for lower electronic states (78 atoms): 2,155 s on 16 vCPUs (Intel Xeon).", "r²SCAN+rVV10 force constants by finite differences in our DFT code, 4 runs (74 to 78 atoms): 542 to 1,592 s each on 16 vCPUs (AMD EPYC, Intel Xeon).", "r²SCAN+rVV10 force constants by finite differences in our DFT code (4 atoms): 38 s on 8 vCPUs (AMD EPYC)."]}